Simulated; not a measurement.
{"formula": "Ta2W2O11", "space_group": "R-3m", "property": "quasiparticle band gap", "method": {"name": "G₀W₀ from r²SCAN, without phonons or spin–orbit coupling, but for the values that name the coupling", "program": "dft", "known_error": "In our tests on 47 oxides of early transition metals, G₀W₀ from r²SCAN was nearly always too wide: by 0.3 eV on average against ten band gaps, and by 1.2 against 37 edges of absorption. With Ti, V or Cr that is probably partly because our basis is incomplete."}, "notes": ["For the gap with spin–orbit coupling, each band edge is moved as the coupling moves it in r²SCAN.", "Excitons absorb light below this gap: by some tens of meV in a covalent semiconductor, by up to several tenths of an eV in an oxide, and by 1 to 4 eV where molecular ions or separate groups, such as NO₂⁻ or VO₄³⁻, hold them.", "The DFT code gives the quasiparticle levels, and our own scripts extrapolate them in plane waves and k-points and interpolate them onto a denser mesh of k-points.", "Coordinates of k are in the reciprocal axes of the conventional cell."], "caution": "Some of these results are doubtful; see the notes after them.", "structure": {"cell": {"a": 5.644, "c": 24.981}, "sites": [["Ta", "6c", 0, 0, 0.1271], ["W", "6c", 0, 0, 0.3843], ["O", "6c", 0, 0, 0.3153], ["O", "9d", 0.5, 0, 0.5], ["O", "18h", 0.1611, 0.8389, 0.0754]], "relaxed_in": "r²SCAN+rVV10", "starting_structure": "a calculated one from the Open Quantum Materials Database"}, "values": {"band_gap_eV": 4.83, "gap_type": "indirect, but nearly direct", "valence_top_at": "zone-boundary point k = (0, 0, 1.5)", "conduction_bottom_at": "Γ", "least_direct_gap_eV": 4.85, "least_direct_gap_at": "Γ", "numerical_error_eV": 0.08, "quasiparticle_weight_at_valence_top": 0.75, "quasiparticle_weight_at_conduction_bottom": 0.81, "gap_between_the_same_states_in_r²SCAN_eV": 3.37, "gap_between_the_same_states_with_bare_exchange_eV": 13.3, "band_gap_with_spin_orbit_eV": 4.67, "least_direct_gap_with_spin_orbit_eV": 4.69}, "ground_state": {"method": "r²SCAN+rVV10", "program": "dft", "energy_above_hull_meV_per_atom": 58, "band_gap_eV": 3.36, "band_gap_with_spin_orbit_eV": 3.21, "magnetic_order": "none"}, "notes_on_the_results": {"notes": ["G₀W₀ starts from r²SCAN without rVV10, whose gap on this structure is 3.37 eV.", "Other k-points, in another valley or along a flat band, lie so near an edge in energy that whether the gap is direct is too close to tell. Taken at face value, the valence band is 0.02 eV lower at Γ than at the zone-boundary point k = (0, 0, 1.5).", "In r²SCAN+rVV10 the valence-band top is at Γ, where G₀W₀'s band is too near its own top to tell which is higher.", "On 32 k-points, with the screening and the empty bands cut off at 100 eV, G₀W₀'s gap is an unconverged 4.55 eV. Extrapolating the mesh, from 16 and 32 points, changes that by −0.02 eV. Extrapolating the basis, by runs with harder PAW files and cutoffs of up to 260 eV on a coarser mesh, and by a remainder that is fitted to higher cutoffs in small cells, changes it by +0.30 eV. The numerical error is about ±0.08 eV, mostly from the basis."]}, "run_times": {"this_property": ["G₀W₀@r²SCAN quasiparticle energies with their ground state, 4 runs (15 atoms): from 13 s (4 k-points, 582 bands, 100 eV screening cutoff) to 67 s (4 k-points, 1,194 bands, 165 eV screening cutoff) on 4 vCPUs (AMD EPYC), summing to 2.2 min.", "G₀W₀@r²SCAN quasiparticle energies with their ground state, 2 runs (15 atoms): 23 s (32 k-points, 582 bands, 100 eV screening cutoff) and 44 s (4 k-points, 2,275 bands, 260 eV screening cutoff) on 16 vCPUs (AMD EPYC).", "r²SCAN single point, 2 runs (15 atoms): 7 s (49 k-points) and 10 s (196 k-points) on 4 vCPUs (AMD EPYC).", "r²SCAN single point with band energies, 2 runs (15 atoms, 49 k-points): 8 s (bands at 12 k-points) and 11 s (bands at 35 k-points) on 4 vCPUs (AMD EPYC).", "r²SCAN+SOC single point with band energies (15 atoms, 49 k-points, with a search for the band edges over many further k-points): 10 s on 16 vCPUs (AMD EPYC).", "Together these used 32 vCPU-minutes."]}}